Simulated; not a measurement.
{"formula": "Ni2HfSn", "space_group": "Fm-3m", "property": "relaxed structure and ground state", "method": {"name": "vdW-DF2", "program": "VASP 6.6.1", "in_general": "The crystal is relaxed with density functional theory in VASP, a plane-wave PAW code, using vdW-DF2, a nonlocal van der Waals functional, with spin. DFT starts from a learned potential's guess (PET-MAD or PET-OMat) where that lies near the starting structure, and from the starting structure too where the guess goes far. A few collinear magnetic orders are tried wherever a moment survives, and the relaxation keeps the starting symmetry unless such an order lowers it. All this is at 0 K, for perfectly ordered crystals, without zero-point energy, spin–orbit coupling or a Hubbard U. VASP gives the energies, forces and stresses, and our own optimiser moves the atoms and the cell, with the stress corrected for the finite cutoff."}, "values": {"volume_Å3_per_atom": 16.65, "density_g_per_cm3": 10.34, "formation_energy_eV_per_atom": -0.326, "band_gap_eV": 0.0, "magnetic_order": "none"}, "structure": {"cell": {"a": 6.434}, "sites": [["Ni", "8c", 0.25, 0.25, 0.25], ["Hf", "4a", 0, 0, 0], ["Sn", "4b", 0.5, 0.5, 0.5]], "relaxed_in": "vdW-DF2", "starting_structure": "a measured one from the Crystallography Open Database", "before_relaxation": {"space_group": "Fm-3m", "cell": {"a": 6.24}, "sites": [["Ni", "8c", 0.25, 0.25, 0.25], ["Hf", "4a", 0, 0, 0], ["Sn", "4b", 0.5, 0.5, 0.5]]}}, "measured": ["Measured at an unlisted temperature: a = 6.240 Å (Journal of Magnetism and Magnetic Materials 30, 374, 1983; COD 1523151). The relaxed volume is 9.6% larger."], "notes_on_the_results": {"notes": ["Relaxed Ni₂HfSn: space group Fm-3m, 4 atoms in the primitive cell, 16.65 Å³ per atom, 10.34 g/cm³", "Neighbours: Ni has 4 Sn at 2.79 Å, 4 Hf at 2.79 Å and 6 Ni at 3.22 Å. Hf has 8 Ni at 2.79 Å and 6 Sn at 3.22 Å. Sn has 8 Ni at 2.79 Å and 6 Hf at 3.22 Å.", "Formation energy: −0.326 eV per atom, from ferromagnetic fcc Ni (space group Fm-3m), hcp Hf (space group P6_3/mmc) and grey Sn (space group Fd-3m).", "Magnetism: no moments. No lower state came from starting with parallel spins.", "Band gap (vdW-DF2): none, so it is a metal. The density of states at the Fermi level, averaged over about 0.1 eV, is 0.54 per eV per atom."]}, "run_times": {"this_calculation": ["VASP, vdW-DF2 single point, 4 runs (4 atoms, light settings): from 36 s (7×7×7 k-mesh) to 68 s (7×7×7 k-mesh, spin-polarised) on 16 vCPUs, summing to 3.1 min.", "The learned potential PET-OMat, finite-difference Hessian to precondition DFT's relaxation, 2 runs (4 atoms): 8 to 9 s each on 4 vCPUs (AMD EPYC).", "VASP, vdW-DF2 relaxation, 2 runs (4 atoms, 3 steps): 1.8 min (7×7×7 k-mesh) and 3.3 min (12×12×12 k-mesh) on 16 vCPUs.", "VASP, vdW-DF2 single point with band energies (4 atoms, 9×9×9 k-mesh, bands at 72 k-points): 78 s on 16 vCPUs (Intel Xeon).", "Together these used 2.6 vCPU-hours."]}}